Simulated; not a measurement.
{"material": "amorphous Ga₀.₇Y₀.₃O₁.₅ on 4H-SiC", "family": "amorphous insulators on GaN and silicon carbide", "design": {"channel": "4H-SiC", "host": "Ga", "guest": "Y", "share": 0.3, "nitrogen": 0}, "what": "one cell of amorphous Ga₀.₇Y₀.₃O₁.₅", "formula": "Ga32Y14O69", "method": "Quenched from the melt with the learned potential PET-MAD, which also gave the vibrations, and relaxed with its cell in r²SCAN (our DFT code). The gap with vibrations is from one snapshot, so its difference from the gap at rest is noisy. A gap is at Γ. It passes over one filled level for every 20 anions, and up to as many empty ones that are spread over fewer than ten atoms. The optical permittivity is from r²SCAN in VASP.", "check_against_measurements": {"summary": "Barriers for holes were compared with 18 photoemission values from three groups, mostly of simple oxides on GaN. A change of insulator within one group's values was 0.63 eV off, against 1.03 eV for predicting no change, but among the metal oxides alone it was hardly better than predicting no change. Barriers for electrons failed the same check (1.6 eV off, no better than no change), and oxynitrides, the interface's own dipole and the other properties are unchecked.", "properties": {"barrier for holes": {"bar": "missed, with an error in a change of 0.63 eV, where 0.5 was allowed and predicting no change gives 1.03", "least_change_taken_as_resolved": "0.65 eV"}}, "failed": {"barrier for electrons": "an error in a change of 1.63 eV, against a bar of 0.50 and 1.60 for predicting no change"}}, "known_limit": "Against 12 measured cases on GaN and SiC, ten of this method's conduction edges were within about 0.8 eV, as often high as low. MgO's was about 3 eV too low, and that of an oxide of Al and Ti 1.5 eV too high. So a change in the barrier for electrons between insulators was no better than predicting none.", "caveats": ["By our own rule, a cell is partly crystallised if its cations' strongest Bragg peak is over half a perfect crystal's. Glassy ones have 0.15 to 0.4 of it, and some lie between.", "The hybrid's gaps of these glasses can miss those of real films by about 2 eV either way. Silica's is 9.9 eV against a measured 8.9 (Afanas'ev and Stesmans, 2000), and MgO's barriers on GaN are 2.3 eV for holes and 0.1 for electrons, against a measured 1.2 and 2.8 (Supardan and colleagues, 2019)."], "quench_ps": 14.4, "partly_crystallised": false, "density_g_cm3": 5.039, "optical_permittivity_zz": 3.502, "gap_ev": {"r2scan": 3.243, "hse06": 4.322, "dielectric_dependent_pbe0": 5.401, "dielectric_dependent_pbe0_with_vibrations": 5.204}, "cations": {"Ga": {"anions_around": 4.344, "median_bond_angstrom": 1.875}, "Y": {"anions_around": 6.929, "median_bond_angstrom": 2.35}}, "largest_force_left_ev_angstrom": 0.036, "structure_from_learned_potential": {"lattice_angstrom": [[11.489, 0.0, 0.0], [0.0, 11.489, 0.0], [0.0, 0.0, 11.489]], "sites_fractional": [["O", 0.9908, 0.0353, 0.0133], ["O", 0.9506, 0.7314, 0.156], ["O", 0.3537, 0.1015, 0.5892], ["O", 0.3725, 0.0513, 0.2393], ["Ga", 0.085, 0.1665, 0.0415], ["Ga", 0.6546, 0.5072, 0.8258], ["Ga", 0.1121, 0.628, 0.8758], ["Ga", 0.3813, 0.8977, 0.9533], ["O", 0.0616, 0.9724, 0.2604], ["Y", 0.5754, 0.5139, 0.087], ["O", 0.9442, 0.9723, 0.5128], ["Ga", 0.648, 0.8352, 0.9959], ["Y", 0.4217, 0.499, 0.3608], ["O", 0.2413, 0.869, 0.5101], ["Ga", 0.4709, 0.4887, 0.6254], ["Y", 0.5565, 0.0095, 0.1976], ["Ga", 0.8458, 0.6384, 0.0809], ["O", 0.7571, 0.5957, 0.7386], ["O", 0.1395, 0.5714, 0.0273], ["Ga", 0.0305, 0.446, 0.0903], ["O", 0.7952, 0.914, 0.9792], ["Ga", 0.2231, 0.0175, 0.5526], ["O", 0.6665, 0.3925, 0.9426], ["Ga", 0.823, 0.4543, 0.2694], ["O", 0.1826, 0.1428, 0.1579], ["O", 0.3732, 0.7391, 0.966], ["Ga", 0.8185, 0.3442, 0.9793], ["Y", 0.9106, 0.3149, 0.5207], ["O", 0.1757, 0.7659, 0.8258], ["O", 0.4875, 0.3518, 0.4973], ["O", 0.3205, 0.4547, 0.5806], ["O", 0.7377, 0.6938, 0.9818], ["O", 0.5185, 0.9313, 0.0251], ["Ga", 0.798, 0.8896, 0.4765], ["O", 0.9567, 0.6628, 0.8456], ["O", 0.765, 0.3478, 0.1539], ["O", 0.8646, 0.8455, 0.3385], ["O", 0.8993, 0.6144, 0.4189], ["O", 0.7605, 0.4205, 0.4169], ["Ga", 0.2144, 0.4815, 0.7017], ["Ga", 0.2427, 0.7621, 0.3889], ["Ga", 0.0244, 0.0574, 0.3895], ["O", 0.6576, 0.7445, 0.4173], ["Y", 0.2893, 0.7648, 0.6638], ["O", 0.5341, 0.1787, 0.1203], ["O", 0.4882, 0.8427, 0.6044], ["O", 0.9818, 0.4625, 0.2448], ["O", 0.7565, 0.0626, 0.201], ["Ga", 0.1598, 0.4339, 0.3039], ["O", 0.631, 0.8275, 0.8286], ["Ga", 0.9802, 0.0352, 0.6535], ["Ga", 0.644, 0.7147, 0.261], ["Y", 0.35, 0.2372, 0.1754], ["O", 0.2636, 0.8289, 0.2465], ["O", 0.8578, 0.3798, 0.8152], ["O", 0.2447, 0.9406, 0.0308], ["O", 0.1538, 0.616, 0.6254], ["O", 0.155, 0.1521, 0.8879], ["Ga", 0.9632, 0.7212, 0.3185], ["Ga", 0.0477, 0.5713, 0.5069], ["O", 0.4181, 0.63, 0.7058], ["Y", 0.2914, 0.275, 0.5193], ["O", 0.5606, 0.5707, 0.517], ["Ga", 0.9116, 0.5241, 0.7677], ["O", 0.7423, 0.5876, 0.2067], ["O", 0.521, 0.3929, 0.2275], ["O", 0.2964, 0.3378, 0.3395], ["O", 0.097, 0.6972, 0.4026], ["Y", 0.8159, 0.7826, 0.8131], ["O", 0.8934, 0.4981, 0.0213], ["O", 0.2138, 0.3089, 0.7191], ["O", 0.5956, 0.0487, 0.7093], ["Ga", 0.8569, 0.0469, 0.9181], ["Ga", 0.6374, 0.3124, 0.4746], ["O", 0.1724, 0.3833, 0.1443], ["O", 0.6926, 0.0001, 0.4415], ["Ga", 0.2269, 0.9841, 0.1953], ["O", 0.9916, 0.2967, 0.0081], ["O", 0.672, 0.8383, 0.1669], ["O", 0.5716, 0.4147, 0.7235], ["O", 0.5023, 0.6452, 0.2271], ["Ga", 0.4083, 0.6198, 0.8664], ["Ga", 0.5152, 0.7302, 0.4969], ["Y", 0.6453, 0.2376, 0.7693], ["Ga", 0.6292, 0.2748, 0.1985], ["Ga", 0.6173, 0.8917, 0.683], ["Ga", 0.2608, 0.4495, 0.0098], ["O", 0.3129, 0.3009, 0.9861], ["O", 0.7573, 0.8203, 0.6196], ["O", 0.1502, 0.1273, 0.4624], ["Y", 0.133, 0.9499, 0.8711], ["Ga", 0.2955, 0.2377, 0.8435], ["O", 0.7855, 0.1845, 0.9039], ["O", 0.3883, 0.5216, 0.0652], ["Ga", 0.4345, 0.0552, 0.7195], ["O", 0.9095, 0.1748, 0.3834], ["O", 0.7307, 0.2672, 0.5945], ["O", 0.5528, 0.5893, 0.9122], ["O", 0.6434, 0.2141, 0.3479], ["O", 0.2543, 0.5656, 0.2854], ["Ga", 0.7656, 0.1085, 0.3536], ["Y", 0.0319, 0.2885, 0.806], ["O", 0.1338, 0.9957, 0.6847], ["O", 0.348, 0.9413, 0.7991], ["O", 0.3705, 0.6842, 0.4505], ["Y", 0.7548, 0.5949, 0.5358], ["O", 0.2806, 0.5189, 0.8521], ["O", 0.0738, 0.4775, 0.8009], ["Y", 0.8837, 0.927, 0.1619], ["Y", 0.3086, 0.6779, 0.1394], ["O", 0.9679, 0.194, 0.6567], ["O", 0.9231, 0.9655, 0.7894], ["O", 0.0904, 0.4185, 0.454], ["O", 0.9249, 0.4987, 0.6058], ["O", 0.441, 0.1933, 0.8015]]}, "structure_after_r2scan": {"lattice_angstrom": [[11.322, -0.118, 0.138], [-0.118, 11.636, -0.028], [0.138, -0.028, 11.458]], "sites_fractional": [["O", 0.9898, 0.0382, 0.0134], ["O", 0.9507, 0.7317, 0.1511], ["O", 0.3614, 0.0989, 0.5854], ["O", 0.3704, 0.051, 0.2371], ["Ga", 0.084, 0.1699, 0.043], ["Ga", 0.6553, 0.5035, 0.8249], ["Ga", 0.1121, 0.6287, 0.8783], ["Ga", 0.3806, 0.8953, 0.9523], ["O", 0.0599, 0.975, 0.2591], ["Y", 0.5741, 0.5048, 0.0898], ["O", 0.9517, 0.9757, 0.5136], ["Ga", 0.647, 0.8345, 0.9942], ["Y", 0.4139, 0.4983, 0.3654], ["O", 0.235, 0.8658, 0.5174], ["Ga", 0.4725, 0.4873, 0.6267], ["Y", 0.5553, 0.0122, 0.1917], ["Ga", 0.846, 0.6384, 0.0727], ["O", 0.7563, 0.595, 0.7354], ["O", 0.1388, 0.5682, 0.0272], ["Ga", 0.0307, 0.4443, 0.089], ["O", 0.7939, 0.9167, 0.9802], ["Ga", 0.2272, 0.0157, 0.5512], ["O", 0.6652, 0.3888, 0.9411], ["Ga", 0.8227, 0.4712, 0.2778], ["O", 0.1829, 0.1428, 0.1557], ["O", 0.3764, 0.7386, 0.9692], ["Ga", 0.8179, 0.3467, 0.9807], ["Y", 0.9076, 0.3189, 0.5193], ["O", 0.1757, 0.7683, 0.8304], ["O", 0.4848, 0.3485, 0.4982], ["O", 0.3209, 0.4563, 0.5763], ["O", 0.7427, 0.6997, 0.9759], ["O", 0.5192, 0.9344, 0.0201], ["Ga", 0.8055, 0.8934, 0.4789], ["O", 0.9568, 0.6614, 0.8442], ["O", 0.7621, 0.358, 0.1575], ["O", 0.8672, 0.8432, 0.3399], ["O", 0.8675, 0.6014, 0.3792], ["O", 0.755, 0.416, 0.4221], ["Ga", 0.2216, 0.4813, 0.7058], ["Ga", 0.2339, 0.7628, 0.3944], ["Ga", 0.028, 0.0625, 0.3882], ["O", 0.6533, 0.7472, 0.4132], ["Y", 0.2956, 0.7663, 0.6683], ["O", 0.5393, 0.181, 0.121], ["O", 0.4889, 0.841, 0.6043], ["O", 0.9849, 0.4507, 0.2449], ["O", 0.7589, 0.0568, 0.208], ["Ga", 0.1533, 0.4278, 0.3016], ["O", 0.6308, 0.8237, 0.8265], ["Ga", 0.9828, 0.0428, 0.6538], ["Ga", 0.6408, 0.7127, 0.2579], ["Y", 0.3511, 0.239, 0.175], ["O", 0.2546, 0.8268, 0.2502], ["O", 0.8575, 0.3824, 0.8081], ["O", 0.2429, 0.9399, 0.0304], ["O", 0.1658, 0.6172, 0.6317], ["O", 0.156, 0.1561, 0.8891], ["Ga", 0.9572, 0.7159, 0.3136], ["Ga", 0.0665, 0.5672, 0.5156], ["O", 0.4233, 0.6297, 0.7073], ["Y", 0.2952, 0.2717, 0.5209], ["O", 0.557, 0.5715, 0.5136], ["Ga", 0.9121, 0.5271, 0.7615], ["O", 0.7331, 0.5885, 0.194], ["O", 0.5134, 0.3878, 0.232], ["O", 0.2896, 0.3363, 0.3407], ["O", 0.0818, 0.6947, 0.414], ["Y", 0.8191, 0.7826, 0.81], ["O", 0.8948, 0.4979, 0.0193], ["O", 0.2202, 0.3103, 0.7212], ["O", 0.6011, 0.0442, 0.7129], ["Ga", 0.8554, 0.049, 0.9193], ["Ga", 0.6355, 0.3085, 0.4775], ["O", 0.1742, 0.3791, 0.1394], ["O", 0.6993, 0.0022, 0.4562], ["Ga", 0.2241, 0.9838, 0.1941], ["O", 0.9901, 0.2979, 0.007], ["O", 0.6638, 0.8371, 0.1649], ["O", 0.5698, 0.4123, 0.7236], ["O", 0.4964, 0.64, 0.2321], ["Ga", 0.4144, 0.622, 0.8682], ["Ga", 0.5111, 0.7292, 0.4947], ["Y", 0.6476, 0.2373, 0.7726], ["Ga", 0.6295, 0.2774, 0.2062], ["Ga", 0.6202, 0.8901, 0.6821], ["Ga", 0.2641, 0.4478, 0.009], ["O", 0.3258, 0.3041, 0.9839], ["O", 0.761, 0.8145, 0.6164], ["O", 0.1593, 0.1241, 0.4593], ["Y", 0.1339, 0.9535, 0.871], ["Ga", 0.2995, 0.2384, 0.844], ["O", 0.7909, 0.1873, 0.9033], ["O", 0.3869, 0.522, 0.0714], ["Ga", 0.4383, 0.0537, 0.7166], ["O", 0.9125, 0.177, 0.3861], ["O", 0.7279, 0.2625, 0.5963], ["O", 0.5555, 0.5839, 0.9169], ["O", 0.6412, 0.2086, 0.3512], ["O", 0.245, 0.5636, 0.2911], ["Ga", 0.7655, 0.1078, 0.3589], ["Y", 0.0314, 0.2891, 0.8053], ["O", 0.1367, 0.0067, 0.6874], ["O", 0.3481, 0.9407, 0.7987], ["O", 0.363, 0.686, 0.4522], ["Y", 0.7512, 0.6031, 0.5304], ["O", 0.285, 0.519, 0.8544], ["O", 0.0742, 0.4777, 0.7959], ["Y", 0.884, 0.9252, 0.1618], ["Y", 0.3101, 0.675, 0.146], ["O", 0.9705, 0.1999, 0.6528], ["O", 0.9209, 0.9701, 0.7877], ["O", 0.0881, 0.417, 0.4584], ["O", 0.9257, 0.5193, 0.5957], ["O", 0.4445, 0.1906, 0.7982]]}, "run_times": ["r²SCAN and HSE06 on the channel's crystal in our DFT code (8 atoms): 8 s on 16 vCPUs (Intel Xeon).", "melt, quench and vibrations of the glass with PET-MAD, 6 runs (115 atoms): 2,493 to 2,581 s each on 4 vCPUs (AMD EPYC).", "r²SCAN relaxation of the glass in our DFT code, 6 runs (115 atoms): 159 to 598 s each on 16 vCPUs (AMD EPYC, Intel Xeon).", "levels of the glass in our DFT code, once with HSE06 and twice with dielectric-dependent PBE0, 6 runs (115 atoms): 374 to 650 s each on 16 vCPUs (AMD EPYC).", "melt and quench of the insulator on the channel with PET-MAD, 10 runs (290 atoms): 979 to 1,820 s each on 16 vCPUs (AMD EPYC, Intel Xeon).", "r²SCAN relaxation of the stack in our DFT code, 10 runs (386 atoms): 219 to 975 s each on 16 vCPUs (Intel Xeon)."]}